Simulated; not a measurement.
{"formula": "TlPuBr6", "space_group": "R-3", "property": "electric field gradients and quadrupole couplings", "method": {"name": "r²SCAN+rVV10", "program": "dft", "known_error": "In our tests on 74 crystals, none a known magnet or with a U, 83 quadrupole couplings lay typically 10% from the measured ones, but small ones can be far off, and in four salts with nearly degenerate d orbitals Fe's Mössbauer splittings were mostly 1.6 to 3 times too large."}, "notes": ["The gradients are for atoms at rest. Vzz is the tensor's principal value of largest size. A coupling is the size of eQVzz/h, for the isotope's tabulated quadrupole moment Q (Stone, IAEA, INDC(NDS)-0833, 2021).", "Spin–orbit coupling is left out, which can move the gradients at and beside Tl and Pu. In our tests it moved some heavy elements' by next to nothing, and Bi's in Bi₂Se₃ by over half.", "We haven't compared a gradient at Tl with measurement, so the known error doesn't cover it.", "The gradients are those of the magnetic state, whose order, uneven filling of the orbitals or slight distortion can give a site a gradient or an asymmetry that the structure's symmetry forbids. Where it makes a site's atoms differ, the largest is given. An NQR line leaves out the hyperfine field of that order, which would split it.", "The remaining notes are on the crystal's structure and ground state.", "A partly filled 5f shell has several states in r²SCAN, and a calculation can end in one that is up to 0.1 eV per atom above the lowest, with another gap and another ranking of the magnetic orders. An order of the 5f electrons can distort a crystal far more here than it really does: in our tests it strained a cubic one by 3.5%.", "r²SCAN puts the filled 5f levels of plutonium too high and the empty ones too low, so the real gap may be much wider than r²SCAN's, as it was by 1.5 to 2 eV in our tests of three dioxides.", "r²SCAN+rVV10 can choose the wrong magnetic order, or give one to a crystal that really has none."], "caution": "The crystal's structure or ground state is in some doubt; see the notes after the results.", "structure": {"cell": {"a": 10.091, "c": 8.937}, "sites": [["Tl", "3a", 0, 0, 0], ["Pu", "3b", 0, 0, 0.5], ["Br", "18f", 0.0542, 0.2351, 0.6779]], "relaxed_in": "r²SCAN+rVV10", "starting_structure": "a calculated one from the Alexandria database"}, "values": {"sites": {"Tl": {"Vzz_1e21_V_per_m2": -4.86, "asymmetry": 0.01}, "Pu": {"Vzz_1e21_V_per_m2": null}, "Br": {"Vzz_1e21_V_per_m2": 17.4, "asymmetry": 0.36, "Vzz_axis": "towards a neighbouring Pu", "isotope": "79Br", "quadrupole_coupling_size_MHz": 130, "highest_NQR_line_MHz": 66.5}}}, "ground_state": {"method": "r²SCAN+rVV10", "program": "dft", "energy_above_hull_meV_per_atom": 86, "magnetic_order": "antiferromagnetic", "kind_of_order_is_decided_in_this_method": false}, "notes_on_the_results": {"notes": ["In 10²¹ V/m², Vzz comes out as −4.1 (asymmetry 0.03) at Pu. That isn't given as a value, since the f shell may be partly filled, and this calculation can't be relied on for which of its orbitals are filled.", "By Löwdin's projections, Br's p orbital along the axis of Vzz holds 1.61 electrons, and the two across it 1.78 each on average. These counts move charge from anions to cations, so they compare only between sites with like neighbours, and to about 0.03 electron. In our tests an imbalance of under 0.2 electron followed the gradient poorly.", "The remaining notes are on the crystal's structure and ground state.", "The crystal's relaxation began in space group C2/m with 8 atoms in the primitive cell, and didn't keep that symmetry, though it ended within 0.03 Å of some that it had lacked.", "The ground state's moments on plutonium are the spins alone, without the orbital moments that spin–orbit coupling brings. The real moments on plutonium, and their order, may be quite different, or they may vanish.", "The magnetic order is undecided, since the lowest states are too close to rank with confidence.", "The gap depends on the order: in r²SCAN+rVV10 and on the same k-points, another state, with a net moment of 3.0 μB per formula unit, has a gap that is 0.05 eV narrower."]}, "run_times": {"this_property": ["r²SCAN+rVV10 single point with electric field gradients (16 atoms, 80 k-points, spin-polarised): 81 s on 16 vCPUs (AMD EPYC).", "r²SCAN+rVV10 single point (16 atoms, 80 k-points, spin-polarised): 1.7 min on 16 vCPUs (Intel Xeon).", "Together these used 49 vCPU-minutes."]}}